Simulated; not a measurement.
{"formula": "EuWO4", "space_group": "I4_1/a", "property": "relaxed structure and ground state", "method": {"name": "BLYP", "program": "dft", "in_general": "The crystal is relaxed with density functional theory in a plane-wave PAW code, using BLYP, a GGA functional, with spin. DFT starts from a learned potential's guess (PET-MAD or PET-OMat) where that lies near the starting structure, and from the starting structure too where the guess goes far. A few collinear magnetic orders are tried wherever a moment survives, and the relaxation keeps the starting symmetry unless such an order lowers it. All this is at 0 K, for perfectly ordered crystals, without zero-point energy, spin–orbit coupling, a Hubbard U or long-range dispersion forces."}, "notes": ["Eu's 4f electrons are in the valence. Functionals often place such levels poorly, and we haven't tested BLYP on them."], "structure": {"origin_choice": 2, "cell": {"a": 5.495, "c": 12.097}, "sites": [["Eu", "4a", 0, 0.25, 0.125], ["W", "4b", 0, 0.25, 0.625], ["O", "16f", 0.1405, 0.0099, 0.7066]], "relaxed_in": "BLYP", "starting_structure": "a calculated one from the Open Quantum Materials Database", "before_relaxation": {"space_group": "I4_1/a", "origin_choice": 2, "cell": {"a": 5.283, "c": 11.446}, "sites": [["Eu", "4a", 0, 0.25, 0.125], ["W", "4b", 0, 0.25, 0.625], ["O", "16f", 0.154, 0.0097, 0.7117]]}}, "values": {"volume_Å3_per_atom": 15.22, "density_g_per_cm3": 7.27, "formation_energy_eV_per_atom": -2.826, "band_gap_eV": 0.17, "least_direct_gap_eV": 0.17, "magnetic_order": "ferromagnetic", "net_spin_moment_μB_per_formula_unit": 7.0, "largest_atomic_spin_moment_μB": 6.65}, "notes_on_the_results": {"notes": ["Relaxed EuWO₄: space group I4_1/a, 12 atoms in the primitive cell, 15.22 Å³ per atom, 7.27 g/cm³", "Neighbours: Eu has 8 O (4 at 2.61 and 4 at 2.63 Å) [EuO₈ triangular dodecahedron]. W has 4 O at 1.82 Å [WO₄ tetrahedron, angles 107 to 114°]. O has 1 W at 1.82 Å and 2 Eu at 2.61 and 2.63 Å. The shortest Eu–W distance is 3.89 Å.", "Formation energy: −2.826 eV per atom, from bcc Eu (space group Im-3m, antiferromagnetic in BLYP), bcc W (space group Im-3m) and O₂ molecules.", "Magnetism: ferromagnetic, with a net moment of 7.00 μB per formula unit (μ₀M = 0.893 T). The moments within atomic spheres, whose radii are about 0.4 of each atom's shortest bond and so grow with it, are Eu 6.65, W 0.06 μB.", "This is the lowest state found from six collinear starts. On the structure relaxed from parallel spins, rougher runs with fewer k-points give the states these energies in meV per Eu, by the share of Eu–Eu pairs that are opposed: parallel, 0; half at 4.09 Å and none at 5.49 Å, +1.3; half at 4.09 Å and all at 5.49 Å, +1.5; 1/4 at 4.09 Å and half at 5.49 Å, +1.6; all at 4.09 Å and none at 5.49 Å, +1.7. With the full k-points, and relaxed only where that promised a gain, the best other state lies 1.3 meV per Eu higher. The list leaves out further states, from +1.6 up.", "Band gap (BLYP): 0.17 eV, direct, at Γ. Both edges belong to the majority spin. The valence bands are as high at a point near k = (0.44, 0.52, 0.05), to within 0.01 eV. Here k is in the reciprocal axes of the conventional cell."]}, "run_times": {"this_calculation": ["The learned potential PET-OMat, first guess at the structure, which DFT may not use (12 atoms): 13 s on 4 vCPUs (AMD EPYC).", "BLYP single point, 8 runs (spin-polarised): from 6 s (12 atoms, 75 k-points, light settings) to 67 s (24 atoms, 32 k-points, light settings) on 4 vCPUs, summing to 3.3 min.", "BLYP single point, 4 runs (24 atoms, spin-polarised): from 5 s (36 k-points, light settings) to 24 s (100 k-points) on 16 vCPUs, summing to 54 s.", "BLYP relaxation (12 atoms, 128 k-points, spin-polarised, 9 steps): 24 s on 16 vCPUs (AMD EPYC).", "BLYP single point with band energies (12 atoms, 200 k-points, bands at 98 k-points, spin-polarised): 8 s on 16 vCPUs (AMD EPYC).", "BLYP single point with band energies (12 atoms, 200 k-points, bands at 18 k-points, spin-polarised): 44 s on 4 vCPUs (Intel Xeon).", "Together these used 40 vCPU-minutes."]}}